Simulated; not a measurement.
{"formula": "VMoNi", "space_group": "P4/nmm", "property": "optical response and colour of a metal", "method": {"name": "r²SCAN", "program": "dft", "known_error": "In our tests on 21 metals, its reflectance near 633 nm missed the measured one by 4 percentage points in the median, but by 19 to 28 in copper, TiN and AuAl₂, and in an earlier test by 38 in VN."}, "notes": ["The spectrum is that of independent particles, without local fields or spin–orbit coupling. The free electrons' damping isn't calculated, but taken as 0.1 eV. The transitions between bands are smeared by 0.1 eV, and their lifetimes, which would smooth peaks and dips, are left out.", "A reflectance is a flat surface's at normal incidence, and the colour is that of its mirror reflection in daylight. They and ε are means over polarisations. The film is free-standing and has that mean ε, and the sunlight is AM1.5G. The sphere is far smaller than the wavelength, and a value for a range is a mean over photon energy.", "The lowest plasmon is taken as the first energy at which ε₁ rises through zero with an ε₂ under 2, or under 5 if that zero is sharp. The strongest peak of energy loss can lie far higher. Over 8 eV ε₁ often grazes zero, so the plasmon can be many eV wide, and another zero could have counted. Its energy hasn't been tested against measurement."], "structure": {"origin_choice": 2, "cell": {"a": 3.048, "c": 8.467}, "sites": [["V", "2c", 0.25, 0.25, 0.2203], ["Mo", "2c", 0.25, 0.25, 0.5928], ["Ni", "2c", 0.25, 0.25, 0.9217]], "relaxed_in": "r²SCAN", "starting_structure": "a calculated one from the Alexandria database"}, "values": {"unscreened_plasma_energy_of_free_electrons_eV": 4.44, "least_unscreened_plasma_energy_over_polarisations_eV": 4.21, "polarisation_of_plasmon_and_onset": "none, as they are those of the mean ε", "lowest_plasmon_eV": 12.47, "interband_onset_eV": null, "reflectance_percent": {"450 nm": 62, "550 nm": 65, "633 nm": 65, "650 nm": 65}, "permittivity_at_633_nm": {"ε1": 1.3, "ε2": 42}, "interband_ε2": {"0.5 eV": 48, "0.75 eV": 39, "1 eV": 49, "1.25 eV": 50, "1.5 eV": 54, "2 eV": 41, "3 eV": 25, "5 eV": 12}, "colour_CIELAB": {"L*": 84, "a*": -1, "b*": 2, "C*": 3}, "sunlight_absorbed_by_an_opaque_piece_percent": 35, "daylight_through_a_10_nm_film_percent": 10, "width_of_hyperbolic_range_eV": 0.0, "absorption_of_a_small_sphere_in_water_um2_per_um3": {"400 to 700 nm": 8.4, "700 to 1350 nm": 2.5}, "mean_interband_ε2_from_800_to_2500_nm": 48}, "ground_state": {"method": "r²SCAN", "program": "dft", "energy_above_hull_meV_per_atom": 61, "magnetic_order": "none"}, "notes_on_the_results": {"notes": ["The free electrons' plasma energy is 4.44 eV (4.6 across c and 4.2 along c). The mean ε₁ first rises through zero at 0.66 eV, but with an ε₂ of 46 that is too damped to count as a plasmon. The lowest zero that is sharp, or has little loss, is the plasmon at 12.47 eV.", "Up to 8 eV, the mean ε₂ of the transitions between bands has a local peak of 55 at 1.4 eV. It is already over 1 at 0.3 eV, the lowest energy that is looked at, so no onset is given. A clear window, in which it stays under 1 just above the plasmon, is looked for only where the plasmon lies under 5 eV.", "At 633 nm, by axis, ε is −2.9 + 39i across c and 9.7 + 46i along c.", "The absorption of a small sphere of it in water has no strong, clear peak between 0.5 and 5 eV, but rises to 36 μm² per μm³ by 5 eV. The sphere's plasmon needs ε₁ near −3.5 and a small ε₂.", "From 1.60 eV to 2.18 eV, ε₁ is negative for one polarisation and positive for another, and that is the widest of several such stretches. But to count as hyperbolic it has to be larger in size than ε₂ in both, and no such range is 0.05 eV wide. Within that stretch it comes nearest at 2.10 eV, where ε is −2.9 + 38i across c and 3.5 + 45i along c."]}, "run_times": {"this_property": ["r²SCAN single point with independent-particle optics (6 atoms, 726 k-points, 363-point k-mesh for the optics, 102 bands, k·p interpolation between the k-points): 66 s on 4 vCPUs (AMD EPYC)."]}}